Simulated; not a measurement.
{"formula": "Sr5Ag2Ga", "space_group": "I4/mcm", "property": "electric field gradients and quadrupole couplings", "method": {"name": "r²SCAN", "program": "dft", "known_error": "These runs use the DFT code's usual PAW data, as the ground state did."}, "notes": ["The gradients are for atoms at rest. Vzz is the tensor's principal value of largest size. A coupling is the size of eQVzz/h, for the isotope's tabulated quadrupole moment Q (Stone, IAEA, INDC(NDS)-0833, 2021). A site's number counts its element's sites in the structure's order.", "The gradients are those of the magnetic state, whose order, uneven filling of the orbitals or slight distortion can give a site a gradient or an asymmetry that the structure's symmetry forbids. Where it makes a site's atoms differ, the largest is given. An NQR line leaves out the hyperfine field of that order, which would split it."], "caution": "Some of these results are doubtful; see the notes after them.", "values": {"sites": {"Sr1": {"Vzz_1e21_V_per_m2": 1.8, "asymmetry": 0.0, "isotope": "87Sr", "quadrupole_coupling_size_MHz": 13.3, "highest_NQR_line_MHz": 2.22}, "Sr2": {"Vzz_1e21_V_per_m2": -1.93, "asymmetry": 0.65, "isotope": "87Sr", "quadrupole_coupling_size_MHz": 14.2, "highest_NQR_line_MHz": 2.28}, "Ag": {"Vzz_1e21_V_per_m2": -5.41, "asymmetry": 0.56}, "Ga": {"Vzz_1e21_V_per_m2": 0.99, "asymmetry": 0.0, "Vzz_axis": "along c (towards a neighbouring Sr)", "isotope": "69Ga", "quadrupole_coupling_size_MHz": 4.1, "highest_NQR_line_MHz": 2.05}}}, "structure": {"cell": {"a": 8.462, "c": 15.837}, "sites": [["Sr", "4c", 0, 0, 0], ["Sr", "16l", 0.1739, 0.6739, 0.1451], ["Ag", "8h", 0.3824, 0.8824, 0], ["Ga", "4a", 0, 0, 0.25]], "relaxed_in": "r²SCAN", "starting_structure": "a calculated one from the Alexandria database"}, "ground_state": {"method": "r²SCAN", "program": "dft", "energy_above_hull_meV_per_atom": null, "magnetic_order": "ferromagnetic", "kind_of_order_is_decided_in_this_method": false}, "notes_on_the_results": {"notes": ["At Sr1, Sr2 and Ag, a coarser mesh of k-points may change the gradient by up to a quarter, or by 0.04 × 10²¹ V/m² where it is small.", "The remaining notes are on the crystal's structure and ground state.", "The magnetic order is undecided, since a rougher run with opposed spins, which are slight within the atomic spheres, ended near or below parallel spins and wasn't followed up. DFT often gives a metal weak moments that the real one lacks, so this one's may not be real.", "We don't give the energy above the hull, which is in doubt."]}, "run_times": {"this_property": ["r²SCAN single point with electric field gradients (16 atoms, 392 k-points, spin-polarised): 3.1 min on 16 vCPUs (Intel Xeon).", "r²SCAN single point with electric field gradients on a coarser k-mesh as a check (16 atoms, 200 k-points, spin-polarised): 3.5 min on 4 vCPUs (Intel Xeon).", "Together these used 64 vCPU-minutes."]}}